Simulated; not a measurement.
{"formula": "Ti2CoB2", "space_group": "P4/mbm", "property": "plasma frequency and Fermi velocity", "method": {"name": "r²SCAN", "program": "The DFT code and BoltzTraP2 26.3.1", "known_error": "In our tests on 28 metals, its plasma frequencies missed the measured ones by 13% in the median and were mostly too high, most of all in the magnets Fe and FeSn, at 1.7 and 2.6 times the measured."}, "notes": ["BoltzTraP2 interpolated the bands from 1215 irreducible k-points. The sums over the Fermi surface are at 300 K, without spin–orbit coupling. The plasma frequency is Drude's, unscreened. All electrons are taken to have one mean free path λ, which isn't calculated. Correlations that make electrons heavier are left out.", "These are the figures of the magnetic order that is given, and can change much with that order.", "The remaining notes are on the crystal's structure and ground state.", "r²SCAN puts the magnetic metals Cr, Fe and Co too low in energy beside many of their compounds, so one that has been made can seem unstable, most of all where that element is among its competing phases.", "r²SCAN can give a metal moments that are too large, or that the real one lacks, and can choose the wrong order."], "values": {"plasma_frequency_eV": 2.98, "rms_fermi_velocity_1e5_m_per_s": 3.03, "resistivity_times_mean_free_path_1e-16_ohm_m2": 17.7, "lowest_plasma_frequency_eV": 2.97, "highest_plasma_frequency_eV": 3.02, "resistivity_times_mean_free_path_along_best_axis_1e-16_ohm_m2": 16.7, "resistivity_times_mean_free_path_along_worst_axis_1e-16_ohm_m2": 18.3, "spin_polarisation_of_current_percent": 53}, "structure": {"cell": {"a": 5.728, "c": 3.169}, "sites": [["Ti", "4g", 0.18, 0.68, 0], ["Co", "2b", 0, 0, 0.5], ["B", "4h", 0.3915, 0.8915, 0.5]], "relaxed_in": "r²SCAN", "starting_structure": "a calculated one from the Alexandria database"}, "ground_state": {"method": "r²SCAN", "program": "dft", "energy_above_hull_meV_per_atom": 45, "magnetic_order": "ferromagnetic"}, "notes_on_the_results": {"notes": ["The plasma frequency is 2.97 eV in the ab plane and 3.02 along c, with a root mean square of 2.98.", "The resistivity times λ is 18.3 × 10⁻¹⁶ Ω m² in the ab plane and 16.7 along c, with a harmonic mean of 17.7.", "The mean plasma frequency is 2.61 eV for the majority spin and 1.45 eV for the minority spin, which add in squares. In these sums the two spins have 0.29 and 0.09 states per eV and atom, with root-mean-square velocities of 3.05 and 2.99 × 10⁵ m/s. With one relaxation time, the current's spin polarisation is 53%, in favour of the majority spin."]}, "run_times": {"this_property": ["r²SCAN single point with band energies, 8 runs (10 atoms, 864 k-points, spin-polarised): from 12 s (bands at 84 k-points) to 40 s (bands at 607 k-points) on 16 vCPUs (Intel Xeon), summing to 3.7 min.", "BoltzTraP2, band interpolation and Boltzmann transport, 4 runs (10 atoms, 13 bands): from 4 s (84 irreducible k-points) to 12 s (1,215 irreducible k-points) on 4 vCPUs (Intel Xeon), summing to 25 s.", "Together these used 61 vCPU-minutes."]}}